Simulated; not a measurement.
{"formula": "SrMg2Au2Ge2", "space_group": "R-3m", "property": "plasma frequency and Fermi velocity", "method": {"name": "r²SCAN", "program": "The DFT code and BoltzTraP2 26.3.1", "known_error": "In our tests on 28 metals, its plasma frequencies missed the measured ones by 13% in the median and were mostly too high, most of all in the magnets Fe and FeSn, at 1.7 and 2.6 times the measured."}, "notes": ["BoltzTraP2 interpolated the bands from 144 irreducible k-points. The sums over the Fermi surface are at 300 K, without spin–orbit coupling. The plasma frequency is Drude's, unscreened. All electrons are taken to have one mean free path λ, which isn't calculated. Correlations that make electrons heavier are left out."], "structure": {"cell": {"a": 4.41, "c": 27.236}, "sites": [["Sr", "3a", 0, 0, 0], ["Mg", "6c", 0, 0, 0.1339], ["Au", "6c", 0, 0, 0.2375], ["Ge", "6c", 0, 0, 0.411]], "relaxed_in": "r²SCAN", "starting_structure": "a calculated one from the Alexandria database"}, "values": {"plasma_frequency_eV": 4.8, "rms_fermi_velocity_1e5_m_per_s": 8.21, "resistivity_times_mean_free_path_1e-16_ohm_m2": 18.2, "lowest_plasma_frequency_eV": 3.48, "highest_plasma_frequency_eV": 5.35, "resistivity_times_mean_free_path_along_best_axis_1e-16_ohm_m2": 14.8, "resistivity_times_mean_free_path_along_worst_axis_1e-16_ohm_m2": 33.6}, "ground_state": {"method": "r²SCAN", "program": "dft", "energy_above_hull_meV_per_atom": 34, "magnetic_order": "none"}, "notes_on_the_results": {"notes": ["The plasma frequency is 5.35 eV in the ab plane and 3.48 along c, with a root mean square of 4.80. On their own k-mesh, these sums have 0.29 states per eV and atom at the Fermi level.", "The resistivity times λ is 14.8 × 10⁻¹⁶ Ω m² in the ab plane and 33.6 along c, with a harmonic mean of 18.2."]}, "run_times": {"this_property": ["r²SCAN single point with band energies, 2 runs (7 atoms, 392 k-points): 15 s (bands at 66 k-points) and 21 s (bands at 144 k-points) on 4 vCPUs (AMD EPYC).", "r²SCAN single point with band energies (7 atoms, 392 k-points, bands at 320 k-points): 14 s on 16 vCPUs (AMD EPYC).", "BoltzTraP2, band interpolation and Boltzmann transport, 2 runs (7 atoms, 6 bands): 11 s (66 irreducible k-points) and 14 s (144 irreducible k-points) on 4 vCPUs (AMD EPYC).", "Together these used 7.8 vCPU-minutes."]}}